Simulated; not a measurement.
{"formula": "HfZr2TaN4", "space_group": "P2/m", "property": "electric field gradients and quadrupole couplings", "method": {"name": "r²SCAN", "program": "dft", "known_error": "In our tests on 74 crystals, 83 quadrupole couplings of various elements lay typically 10% from the measured ones, and within 25% four times in five, though small ones can be far off."}, "notes": ["The gradients are for atoms at rest. Vzz is the tensor's principal value of largest size. A coupling is the size of eQVzz/h, for the isotope's tabulated quadrupole moment Q (Stone, IAEA, INDC(NDS)-0833, 2021). A site's number counts its element's sites in the structure's order.", "Spin–orbit coupling is left out, which can move the gradients at and beside Hf and Ta. In our tests it moved some heavy elements' by next to nothing, and Bi's in Bi₂Se₃ by over half."], "structure": {"cell": {"a": 5.531, "b": 3.194, "c": 5.541, "beta": 109.42}, "sites": [["Hf", "1a", 0, 0, 0], ["Zr", "1f", 0, 0.5, 0.5], ["Zr", "1g", 0.5, 0, 0.5], ["Ta", "1e", 0.5, 0.5, 0], ["N", "2m", 0.2557, 0, 0.7626], ["N", "2n", 0.2473, 0.5, 0.2385]], "relaxed_in": "r²SCAN", "starting_structure": "a calculated one from the Alexandria database"}, "values": {"sites": {"Hf": {"Vzz_1e21_V_per_m2": -1.6, "asymmetry": 0.67, "isotope": "177Hf", "quadrupole_coupling_size_MHz": 130, "highest_NQR_line_MHz": 26.6}, "Zr1": {"Vzz_1e21_V_per_m2": -0.79, "asymmetry": 0.01, "isotope": "91Zr", "quadrupole_coupling_size_MHz": 3.37, "highest_NQR_line_MHz": 1.01}, "Zr2": {"Vzz_1e21_V_per_m2": -0.78, "asymmetry": 0.09, "isotope": "91Zr", "quadrupole_coupling_size_MHz": 3.34, "highest_NQR_line_MHz": 0.999}, "Ta": {"Vzz_1e21_V_per_m2": -2.24, "asymmetry": 0.42, "isotope": "181Ta", "quadrupole_coupling_size_MHz": 172, "highest_NQR_line_MHz": 36.1}, "N1": {"Vzz_1e21_V_per_m2": -0.7, "asymmetry": 0.18, "Vzz_axis": "along its bonds to Hf and Zr", "isotope": "14N", "quadrupole_coupling_size_MHz": 0.344, "highest_NQR_line_MHz": 0.274}, "N2": {"Vzz_1e21_V_per_m2": 0.7, "asymmetry": 0.1, "Vzz_axis": "along its bonds to Ta and Zr", "isotope": "14N", "quadrupole_coupling_size_MHz": 0.345, "highest_NQR_line_MHz": 0.267}}}, "ground_state": {"method": "r²SCAN", "program": "dft", "energy_above_hull_meV_per_atom": 115, "magnetic_order": "none"}, "notes_on_the_results": {"notes": ["By Löwdin's projections, N1's p orbital along the axis of Vzz holds 1.43 electrons, and the two across it 1.41 each on average; N2's p orbital along the axis of Vzz holds 1.41 electrons, and the two across it 1.43 each on average. These counts move charge from anions to cations, so they compare only between sites with like neighbours, and to about 0.03 electron. In our tests an imbalance of under 0.2 electron followed the gradient poorly.", "At Hf, Zr1, Zr2 and Ta, a coarser mesh of k-points may change the gradient by up to a quarter, or by 0.04 × 10²¹ V/m² where it is small."]}, "run_times": {"this_property": ["r²SCAN single point with electric field gradients, 2 runs (8 atoms): 26 s (1,920 k-points) and 49 s (4,368 k-points) on 16 vCPUs (Intel Xeon).", "r²SCAN single point (8 atoms, 1,008 k-points): 10 s on 16 vCPUs (AMD EPYC).", "Together these used 23 vCPU-minutes."]}}